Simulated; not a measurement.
{"formula": "Ba3TiS5", "space_group": "I4/mcm", "property": "point defect", "of": {"defect": "Ba vacancy", "site": ["Ba", "8h", 0.1612, 0.6612, 0]}, "method": {"name": "r²SCAN+rVV10 supercell at one k-point, searched from several starting structures in PBEsol, corrected for its size, and set against HSE06's band edges", "program": "VASP 6.6.1, with our DFT code for the band edges and the permittivity, and pydefect 0.10.1 for the correction", "known_error": "This sort of defect wasn't checked systematically, but donors' levels deeper than 0.1 eV were 0.4 eV from measured ones on average, and anion vacancies' 0.6 eV, and localised holes were up to 0.8 eV too deep; formation energies were 0.5 eV off for Schottky and Frenkel pairs, nearly all in halides, and a like calculation of neutral oxygen vacancies was 0.8 eV off."}, "notes": ["Charges from +2 to −2 were calculated, in a supercell of 72 atoms whose images lie 11.9 Å apart. There, at one mean-value k-point, away from Γ, VASP relaxed 37 defect structures with PBEsol, and then, with r²SCAN+rVV10, the best at each charge that the defect held. A relaxation stops, often at its first step in the second functional, once it is predicted to gain under 4 meV more in the first or 8 meV in the second, and that gain is counted. One that runs out of steps may have up to 50 meV left. The size correction (after Kumagai and Oba) uses a static permittivity of 14 to 24 by axis. Of two sites it is on the one that is lowest at a charge of −2, by 0.26 eV in PBEsol. Its other charges were started only there, and on another site its levels may differ.", "At a charge of 0 or above, the vacancy's holes can bond the anions around it in many ways. So further starting structures brought those anions together, or moved one towards the empty site. The most promising new structures, if any, were also relaxed in r²SCAN+rVV10, and count where it finds them clearly lower. A still lower one isn't ruled out.", "The remaining notes are on the crystal's structure and ground state.", "The gap in r²SCAN+rVV10 is typically 20 to 30% too narrow, by our tests."], "caution": "Some of these results are doubtful; see the notes after them.", "values": {"host_band_gap_eV": 2.21, "stable_charges": [2, 0, -1, -2], "further_charges_may_be_stable": true, "transition_levels": [{"charges": "+2/0", "above_valence_band_eV": 0.67, "below_conduction_band_eV": 1.54}, {"charges": "0/-1", "above_valence_band_eV": 0.68, "below_conduction_band_eV": 1.53}, {"charges": "-1/-2", "above_valence_band_eV": 0.76, "below_conduction_band_eV": 1.44, "kind": "hole localised at the defect"}], "formation_energy_with_fermi_level_at_valence_band_top_eV": {"+2": 0.28, "+1": 1.01, "0": 1.61, "-1": 2.3, "-2": 3.06}, "formation_energy_with_fermi_level_in_mid_gap_eV": 0.85, "growth_for_these_energies": {"favours_the_defect": "most", "chemical_potentials_from_elements_at_0_K_eV": {"Ba": -4.88}, "in_equilibrium_with": ["solid Ba₂TiS₄ from the Materials Project", "solid BaS₃ from the Materials Project"]}, "opposite_growth": {"chemical_potentials_from_elements_at_0_K_eV": {"Ba": -3.0}, "in_equilibrium_with": ["solid BaS from the Materials Project", "solid TiS from the Materials Project"], "adds_to_formation_energy_eV": 1.88}, "unpaired_electrons": {"+2": 0, "0": 0, "-1": 1, "-2": 0}, "capture_of_a_carrier": {"charge_before": -1, "captures": "electron", "zero_phonon_line_eV": 1.44, "relaxation_energy_eV": 0.31, "mean_phonon_energy_meV": 21, "huang_rhys_factor": 14.6, "classical_barrier_to_nonradiative_capture_eV": 1.04, "emission_peak_if_radiative_eV": 1.13, "emission_width_at_300_K_eV": 0.31}}, "structure": {"cell": {"a": 8.421, "c": 13.869}, "sites": [["Ba", "4a", 0, 0, 0.25], ["Ba", "8h", 0.1612, 0.6612, 0], ["Ti", "4b", 0, 0.5, 0.25], ["S", "4c", 0, 0, 0], ["S", "16l", 0.1492, 0.6492, 0.3478]], "relaxed_in": "r²SCAN+rVV10", "starting_structure": "a measured one from the Crystallography Open Database"}, "ground_state": {"method": "r²SCAN+rVV10", "program": "our DFT code", "energy_above_hull_meV_per_atom": 0, "magnetic_order": "none"}, "notes_on_the_results": {"notes": ["Aligned by the mean electrostatic potential, HSE06's valence-band top lies 0.33 eV below r²SCAN+rVV10's, and its conduction-band bottom 0.26 eV above r²SCAN+rVV10's, whose gap is 1.61 eV with the supercell's settings. Unless it is said below, a deep level stays put while those edges move, so its depth changes by that edge's shift.", "The level (+2/0) takes more than one electron at once, but there the charge +1 lies 0.06 eV higher, so near that a negative U isn't shown. At the level (−1/−2) the hole is localised on and around one S (one with 5 Ba neighbours). Its energy is taken from the orbital that it empties, in the distorted cell with that orbital filled, since r²SCAN would spread it out, and moves with the valence-band top from r²SCAN to HSE06.", "At a charge of −2, its 8 nearest S (at first 3.09 to 3.36 Å away) move about 0.1 Å outwards. At a charge of 0, one S atom nearby moves 2.9 Å, and then has 1 S at 2.10 Å and 1 Ti at 2.49 Å. At a charge of +2, one S atom nearby moves 4.5 Å, into the empty site, and then has 2 S at 2.05 to 2.14 Å. At a charge of −1 the defect has the localised hole. 47% of its orbital is on one S, with 31% on another S and 8% on one Ba, up to 5.8 Å away. The first S's 5 bonds to Ba, of 3.10 to 3.35 Å, change by between −0.05 and +0.14 Å.", "At a charge of −1 the defect can capture an electron from the conduction-band bottom, which frees 1.44 eV. The atoms then move, by 3.5 amu^½ Å in mass-weighted distance, and give 0.31 eV to phonons, so the emission peaks at 1.13 eV. Of that relaxation, 0.15 eV is the correction for the cell's size, mostly for the ions' polarisation beyond it. The motion and its forces are only those within the cell. By the forces that set off that motion, the phonons' mean energy is 21 meV, and so the Huang–Rhys factor is 15. That makes the band 0.19 eV wide at half its height in the cold, and 0.31 eV at 300 K. The two states' parabolas cross 1.0 eV up, which is the classical barrier to capture without light. Any error in HSE06's gap passes into these energies. Stiff modes rule the phonons' mean energy, so the Huang–Rhys factor is a lower bound. In our tests in GaN, this method's emission peaks were 0.15 to 0.9 eV too low.", "With the Fermi level less than 0.68 eV below the conduction-band bottom its energy is below zero, so it would form until it had pushed the Fermi level back.", "The charge −1 is stable by only 0.04 eV, which is within this method's error, so it may not be stable at all. Only the nearest neighbours are listed, so longer bonds may be left out."]}, "run_times": {"this_property": ["Our DFT code, r²SCAN single point, 2 runs (18 atoms): 11 s (3×3×3 k-mesh) and 15 s (75 k-points) on 4 vCPUs (AMD EPYC).", "Our DFT code, r²SCAN single point with band energies (18 atoms, 3×3×3 k-mesh, bands at 38 k-points): 11 s on 16 vCPUs (AMD EPYC).", "Our DFT code, r²SCAN single point with band energies, 2 runs (18 atoms): 17 s (75 k-points, bands at 4 k-points) and 19 s (3×3×3 k-mesh, bands at 17 k-points) on 4 vCPUs (AMD EPYC).", "Our DFT code, HSE06 single point with band energies (18 atoms, 3×3×3 k-mesh, bands at 3 k-points): 1.9 min on 16 vCPUs (AMD EPYC).", "Our DFT code, r²SCAN DFPT Γ-point phonons, permittivity and Born charges with their ground state (18 atoms, 32 k-points, further k-points of its own for the field's response): 56 s on 16 vCPUs (AMD EPYC).", "pydefect, finite-size charge corrections, 37 runs: 2 to 8 s each on 4 vCPUs (AMD EPYC), summing to 2.1 min.", "Its runs, timed or not, include those on the perfect crystal, and any on an element, but not those behind its hull of competing phases."]}}